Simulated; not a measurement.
{"formula": "Tl2Mo7O22", "space_group": "C2/c", "property": "effective masses", "method": {"name": "r²SCAN without spin–orbit coupling or phonons, as the bare bands' conductivity masses, averaged over each edge's carriers at 300 K", "program": "The DFT code and BoltzTraP2 26.3.1"}, "notes": ["A carrier's mass is the harmonic mean over directions.", "The distance to the next band is the least at one k-point, among the states within 0.1 eV of the edge.", "Coordinates of k are in the reciprocal axes of the conventional cell.", "The remaining notes are on the crystal's structure and ground state.", "The gap in r²SCAN is typically 20 to 30% too narrow, by our tests."], "caution": "Some of these results are doubtful; see the notes after them.", "structure": {"cell": {"a": 20.966, "b": 5.515, "c": 18.956, "beta": 121.82}, "sites": [["Tl", "8f", 0.1398, 0.2247, 0.1651], ["Mo", "4e", 0, 0.1173, 0.25], ["Mo", "8f", 0.0343, 0.2449, 0.9069], ["Mo", "8f", 0.1655, 0.3563, 0.8614], ["Mo", "8f", 0.1848, 0.3087, 0.5252], ["O", "8f", 0.0204, 0.0177, 0.1658], ["O", "8f", 0.0344, 0.2073, 0.9962], ["O", "8f", 0.0272, 0.4763, 0.6406], ["O", "8f", 0.0753, 0.1996, 0.82], ["O", "8f", 0.0761, 0.3071, 0.3025], ["O", "8f", 0.1246, 0.0771, 0.4697], ["O", "8f", 0.1301, 0.4229, 0.954], ["O", "8f", 0.1745, 0.341, 0.6079], ["O", "8f", 0.1771, 0.4045, 0.7802], ["O", "8f", 0.2222, 0.3622, 0.432], ["O", "8f", 0.2296, 0.1284, 0.9162]], "relaxed_in": "r²SCAN", "starting_structure": "a calculated one from the Materials Project"}, "values": {"electron_mass_mₑ": 5.8, "electron_masses_by_direction_mₑ": {"along b": 3.4, "at 3° from [101]": 5.0, "at 3° from [10−1]": 38}, "electron_density_of_states_mass_mₑ": 5.4, "effective_density_of_conduction_states_at_300_K_per_cm3": 3.2e+20, "conduction_bottom_at": "zone-boundary point k = (1, 0, 0)", "distance_to_the_next_conduction_band_eV": 0.0, "hole_mass_mₑ": 5.4, "hole_masses_by_direction_mₑ": {"at 10° from the normal to the ab plane": 3.9, "at 10° from a": 6.5, "along b": 6.8}, "hole_density_of_states_mass_mₑ": 6.0, "effective_density_of_valence_states_at_300_K_per_cm3": 3.7e+20, "valence_top_at": "near k = (1, 0.33, 0)", "distance_to_the_next_valence_band_eV": 0.0}, "ground_state": {"method": "r²SCAN", "program": "dft", "energy_above_hull_meV_per_atom": 12, "magnetic_order": "none"}, "notes_on_the_results": {"notes": ["The interpolation failed our checks on a uniform k-mesh of 81 points, so these masses are from one of 225, with any finer points near the band edges."], "on_the_method": {"known_error": "We have no test on bands as narrow as its electrons' and holes', whose masses depend strongly on the functional, and whose real carriers often hop as small polarons."}}, "run_times": {"this_property": ["r²SCAN single point with band energies, 14 runs (62 atoms, 16 k-points): from 28 s (bands at 25 k-points) to 7.3 min (bands at 320 k-points) on 16 vCPUs (Intel Xeon), summing to 52 min.", "BoltzTraP2, band interpolation and Boltzmann transport (62 atoms, 19 bands, 293 irreducible k-points): 4 s on 4 vCPUs (AMD EPYC).", "BoltzTraP2, band interpolation and Boltzmann transport (62 atoms, 19 bands, 1,331 irreducible k-points): 62 s on 32 vCPUs (AMD EPYC).", "Together these used 14 vCPU-hours."]}}